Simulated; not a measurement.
{"step": "CH3CHNCH3* → CH3CNCH3* + H*", "face": "θ-CuAl₂(101)", "about": "Part of a network of reactions for the thermal atomic layer deposition of CuAl2 on itself. The slab was cut from the crystal at rev-vdW-DF2's lattice (a = 6.044, c = 4.870 Å), and is 6.3 Å thick, with its lowest 42% of atoms held and Al and Cu outermost. In rev-vdW-DF2 its surface energy is 20% above that of the lowest face that was tried, (001), at chemical potentials midway between those of the film's equilibria with its two neighbouring solids. In rev-vdW-DF2's tests of this slab with Cl, CO and an adatom, a finer k-mesh than the energies' moved an energy of adsorption by up to 0.03 eV (2.5%), a wider cell (where the site was the same) by 0.01 eV (1.1%), and more held layers by 0.11 eV (10.4%), where the percentages are of those energies' mean size. By rev-vdW-DF2's static energies this ending would take up more Al even at the film's Al-poor limit, so a lone fragment here binds to a face that would probably be partly covered. The film is taken to be this form of the crystal, though it may grow in another, or be amorphous.", "method": "Plane-wave PAW DFT in our DFT code. rev-vdW-DF2 made the structures and vibrations, from starts that learned potentials proposed, and r²SCAN+rVV10, optB88-vdW and RPBE are single points on those structures. optB88-vdW is close kin to rev-vdW-DF2, so their agreement shows little, and RPBE has no dispersion, so it binds large fragments too weakly. A star marks what is adsorbed. Each fragment is alone in its cell on a clean face, where a film that grows is crowded and rough. Energies are electronic, with no zero-point energy unless they say so. The slab is Al48Cu24, with its lowest 30 atoms held, in a cell of 1.41 nm² by 22.5 Å, with a dipole correction. Its k-mesh is 2×2 shifted for structures and 3×3 shifted for energies, which are extrapolated from a Gaussian smearing of 0.2 eV. Each energy had a search for lower electronic states. rev-vdW-DF2's also tested for a magnet, and the other methods have spin only where it found one. Wavenumbers are with the slab held still, so by the reduced mass the stretch of a bond to one of its atoms is too low, by up to about half where that atom is much the lighter. Reactants and products are each at their lowest found, and apart, from runs that aren't among those timed here. Free molecules and solids were relaxed in rev-vdW-DF2 too, in cells and meshes of their own, and each method has one cutoff for them and the slab. Atoms count as bonded within 1.22 times the sum of their covalent radii plus 0.1 Å, and hollows of different stacking aren't told apart.", "search": "The learned potential PET-MAD began 18 scans and 40 guesses with the bonds half made, and refined the lowest, which it also tried at 24 other places. Another learned potential climbed from 32 copies of the lowest tops. DFT tried 4 of the lowest paths, and a lower one may exist. Moves between sites and conformers are taken to be faster than the step. One calculator jumped between all these structures, which is the likely cause of any warning on its trajectory's energy.", "known_errors": ["Against 15 barriers of small molecules on Ru, Rh, Ir and NiAl, derived from measurements (three are those of functionals that match molecular beams, one of them RPBE), the mean absolute error was 0.41 eV (46% of the mean size) in rev-vdW-DF2, 0.50 (55%) in r²SCAN+rVV10, 0.35 (39%) in optB88-vdW and 0.16 (18%) in RPBE. On average rev-vdW-DF2 put the 7 from the gas 0.56 eV (77%) too low, the 5 splittings on the surface 0.29 eV (31%) too low and the 3 recombinations 0.28 eV (22%) too high. In rev-vdW-DF2, 29 differences between them of over 0.2 eV (0.87 on average) were 58% off, and 86% had the right sign. So rev-vdW-DF2 missed our pass mark (0.2 eV and 25%, with differences under 50% off and 85% right in sign). RPBE met it. Trends between faces are barely tested. No measured case had a halogen, a precursor or a large ligand, or was on Mo or a silicide.", "A random 162 steps were searched again on PET-MAD alone, about three times as hard and from another seed. In rev-vdW-DF2 its top was over 0.1 eV lower (about 14% of a typical barrier) in 24, and that much higher in 11. Only 10 of the lower ones were converged saddles that lead to the products, and those were at most 0.5 eV lower.", "As a test of the program alone, VASP made r²SCAN+rVV10 single points on the same structures for 1099 steps of smaller fragments without spin. Its barriers differed from our DFT code's by a mean 0.004 eV (0.6% of their mean size), and by at most 0.03."], "outcome": "The top is a saddle that was converged on DFT's forces, with a negative curvature along its mode. DFT relaxations from its two sides gave the structures before and after it. Those could stop at 0.05 eV/Å, so either may be a shelf and no true minimum.", "top_above_the_reactants_eV": {"rev-vdW-DF2": 0.89, "r²SCAN+rVV10": 0.93, "optB88-vdW": 0.94, "RPBE": 0.78, "range": "0.16 eV, 18% of their mean size (0.05 eV without RPBE)"}, "top_above_the_free_molecule_eV": {"rev-vdW-DF2": -0.47, "r²SCAN+rVV10": -0.58, "optB88-vdW": -0.5, "RPBE": 0.5, "range": "1.08 eV, 211% of their mean size (0.11 eV without RPBE)", "signs": "differ, but only by RPBE's"}, "reaction_energy_eV": {"rev-vdW-DF2": 0.16, "r²SCAN+rVV10": -0.03, "optB88-vdW": 0.19, "RPBE": 0.05, "range": "0.22 eV, 205% of their mean size (0.22 eV without RPBE)", "signs": "too near zero to tell"}, "rates": {"about": "By transition-state theory, at kT/h over the highest in free energy of the top and the two sides, with no tunnelling, diffusion or count of equivalent paths. Where two fragments meet, a constant is per site, and is to be multiplied by both coverages. The adsorbate's atoms vibrate harmonically on a rigid slab, with imaginary modes and those under 50 cm⁻¹ raised to that, which understates the entropy of what is loosely bound.", "°C": [200, 300, 400], "forward": {"rev-vdW-DF2_zero_point_change_to_the_top_eV": -0.19, "rev-vdW-DF2_prefactor_over_the_top_at_300_°C_per_s": "2.4e+13", "log10_rate_constant_per_s": {"rev-vdW-DF2": [5.9, 7.3, 8.3], "r²SCAN+rVV10": [5.4, 6.8, 7.9], "optB88-vdW": [5.3, 6.8, 7.9], "RPBE": [7.0, 8.2, 9.0], "range": [1.7, 1.4, 1.1], "range_without_RPBE": [0.6, 0.5, 0.4]}}, "backward": {"rev-vdW-DF2_zero_point_change_to_the_top_eV": -0.05, "rev-vdW-DF2_prefactor_over_the_top_at_300_°C_per_s": "5.8e+12", "log10_rate_constant_per_s": {"rev-vdW-DF2": [5.5, 6.8, 7.7], "r²SCAN+rVV10": [3.1, 4.8, 6.0], "optB88-vdW": [5.4, 6.7, 7.6], "RPBE": [5.5, 6.8, 7.7], "range": [2.4, 2.0, 1.7], "range_without_RPBE": [2.4, 2.0, 1.7]}}, "from_the_gas": {"about": "Of an ideal gas that is trapped at every collision, and then either leaves or takes this step, on 15 sites a nm².", "collisions_per_site_and_s_at_10_Pa": [11000.0, 9700.0, 9000.0], "log10_chance_per_collision": {"rev-vdW-DF2": [0.0, -0.2, -0.5], "r²SCAN+rVV10": [0.0, 0.0, -0.1], "optB88-vdW": [0.0, -0.1, -0.4], "RPBE": [-9.1, -8.3, -7.6], "range": [9.1, 8.3, 7.5], "range_without_RPBE": [0.0, 0.2, 0.4]}}}, "in_rev-vdW-DF2": {"apart": {"CH3CHNCH3*": "C to 1 Al; N to 1 Al and 1 Cu", "CH3CNCH3*": "C to 1 Al and 1 Cu; N to 1 Al", "H*": "H to 1 Al and 1 Cu"}, "along_the_path": {"before": {"eV_against_the_top_on_the_structures_mesh": -0.77, "parting_C5–H6_Å": 1.11, "bonded": "C to 1 Al; N to 1 Al and 1 Cu"}, "top": {"eV_against_the_top_on_the_structures_mesh": 0.0, "parting_C5–H6_Å": 1.54, "bonded": "C to 1 Al; H to 1 Cu; N to 1 Al"}, "after": {"eV_against_the_top_on_the_structures_mesh": -0.75, "parting_C5–H6_Å": 3.81, "bonded": "C to 1 Al and 1 Cu; H to 1 Al and 1 Cu; N to 1 Al"}}, "at_the_top": {"bonds_to_the_slab_Å": {"C5–Al(s)": [2.04], "H6–Cu(s)": [1.66], "N7–Al(s)": [1.89]}, "own_bonds_Å": {"C1–C5": 1.51, "C5–N7": 1.35, "N7–C8": 1.47}, "bader_charge_e": -1.21, "bader_charges_e": {"C1": 0.01, "C5": -0.07, "N7": -1.39, "C8": 0.31}, "work_function_eV": {"clean": 4.6, "with_it": 4.11}, "d_band_centre_of_the_bonded_atoms_when_clean_eV": -3.3, "largest_move_of_a_slab_atom_Å": 0.49, "wavenumbers_cm-1": "465i 69 103 157 189 210 241 258 285 345 410 648 734 835 936 1021 1056 1074 1088 1162 1339 1346 1399 1412 1427 1436 1451 2906 2917 2971 2977 2996 3005", "structure_Å": "C1 0.00 0.00 2.66; H2 -0.07 0.80 3.42; H3 -0.39 -0.93 3.12; H4 1.06 -0.16 2.43; C5 -0.79 0.28 1.41; H6 0.00 1.48 0.84; N7 -2.09 0.64 1.51; C8 -2.61 1.17 2.78; H9 -2.55 0.42 3.58; H10 -2.06 2.07 3.09; H11 -3.67 1.45 2.64; Al(s) -0.07 -0.25 -0.43; Cu(s) 1.03 2.19 -0.25; Al(s) -3.13 0.75 -0.06"}}, "notes": ["No barrier was sought between the gas and its adsorbed state."], "run_times": ["a search for a fragment's poses with the learned potential PET-MAD (83 atoms): 735 s on 16 vCPUs (Intel Xeon).", "a search for a step's saddles with the learned potential PET-MAD (83 atoms): 991 s on 16 vCPUs (AMD EPYC).", "rev-vdW-DF2 search for a saddle and its ends in our DFT code, with the learned potential PET-MAD choosing the steps, 2 runs (83 atoms): 513 to 1,187 s each on 16 vCPUs (AMD EPYC, Intel Xeon).", "rev-vdW-DF2 relaxation of a slab in our DFT code (72 atoms): 53 s on 16 vCPUs (Intel Xeon).", "rev-vdW-DF2 single point on a slab in our DFT code, with a search for lower electronic states, 3 runs (72 to 83 atoms): 18 to 1,040 s each on 16 vCPUs (AMD EPYC, Intel Xeon).", "r²SCAN+rVV10 single point on a slab in our DFT code, with a search for lower electronic states, 2 runs (72 to 83 atoms): 152 to 242 s each on 16 vCPUs (Intel Xeon).", "optB88-vdW single point on a slab in our DFT code, with a search for lower electronic states, 2 runs (72 to 83 atoms): 28 to 50 s each on 16 vCPUs (AMD EPYC).", "RPBE single point on a slab in our DFT code, with a search for lower electronic states, 2 runs (72 to 83 atoms): 21 to 33 s each on 16 vCPUs (AMD EPYC).", "searches for saddles and their ends with a learned potential, and not DFT (83 atoms): 11 s on one shared H100.", "rev-vdW-DF2 force constants of an adsorbate by finite differences in our DFT code, 2 runs (83 atoms): 383 to 452 s each on 16 vCPUs (AMD EPYC)."]}